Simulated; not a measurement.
{"formula": "Cu2MnSbO4", "space_group": "P-3m1", "property": "plasma frequency and Fermi velocity", "method": {"name": "r²SCAN+U (U = 1.7 eV on Mn)", "program": "The DFT code and BoltzTraP2 26.3.1", "known_error": "In our tests on 28 metals, its plasma frequencies missed the measured ones by 13% in the median and were mostly too high, most of all in the magnets Fe and FeSn, at 1.7 and 2.6 times the measured."}, "notes": ["BoltzTraP2 interpolated the bands from 553 irreducible k-points. The sums over the Fermi surface are at 300 K, without spin–orbit coupling. The plasma frequency is Drude's, unscreened. All electrons are taken to have one mean free path λ, which isn't calculated. Correlations that make electrons heavier are left out.", "These figures depend on the U, and this method can leave a real Mott insulator metallic.", "These are the figures of the magnetic order that is given, and can change much with that order.", "The remaining notes are on the crystal's structure and ground state.", "r²SCAN+U can choose the wrong magnetic order, or give one to a crystal that really has none."], "caution": "The crystal's structure or ground state is in some doubt; see the notes after the results.", "values": {"plasma_frequency_eV": 1.4, "rms_fermi_velocity_1e5_m_per_s": 1.89, "resistivity_times_mean_free_path_1e-16_ohm_m2": 55.4, "lowest_plasma_frequency_eV": 0.45, "highest_plasma_frequency_eV": 1.68, "resistivity_times_mean_free_path_along_best_axis_1e-16_ohm_m2": 39.9, "resistivity_times_mean_free_path_along_worst_axis_1e-16_ohm_m2": 253, "spin_polarisation_of_current_percent": 97}, "structure": {"cell": {"a": 3.323, "c": 11.58}, "sites": [["Cu", "2d", "1/3", "2/3", 0.2339], ["Mn", "1a", 0, 0, 0], ["Sb", "1b", 0, 0, 0.5], ["O", "2d", "1/3", "2/3", 0.0796], ["O", "2d", "1/3", "2/3", 0.392]], "relaxed_in": "r²SCAN+U (U = 1.7 eV on Mn)", "starting_structure": "a calculated one from the Alexandria database"}, "ground_state": {"method": "r²SCAN+U", "program": "dft", "energy_above_hull_meV_per_atom": 335, "magnetic_order": "ferromagnetic", "kind_of_order_is_decided_in_this_method": false}, "notes_on_the_results": {"notes": ["The plasma frequency is 1.68 eV in the ab plane and 0.45 along c, with a root mean square of 1.40.", "The resistivity times λ is 39.9 × 10⁻¹⁶ Ω m² in the ab plane and 253 along c, with a harmonic mean of 55.4.", "The mean plasma frequency is 1.39 eV for the majority spin and 0.16 eV for the minority spin, which add in squares. In these sums the two spins have 0.27 and 0.02 states per eV and atom, with root-mean-square velocities of 1.95 and 0.83 × 10⁵ m/s. With one relaxation time, the current's spin polarisation is 97%, in favour of the majority spin.", "The remaining notes are on the crystal's structure and ground state.", "The magnetic order is undecided, since the lowest states are too close to rank with confidence.", "The Mn ions lie on a symmetry axis and, by a rough count from the net moment, may have their d level partly filled. Uniform strains that split it led to no clearly lower state, but no run started from a Jahn–Teller distortion that alternates from ion to ion. So r²SCAN+U could have missed a gap that needs such a distortion, or an order of the orbitals or charges.", "The crystal comes out as a metal with its U, which suits insulators: a U favours moments, and an order of charges or orbitals that would open a gap can be missed."]}, "run_times": {"this_property": ["r²SCAN+U single point with band energies, 5 runs (8 atoms, 900 k-points, spin-polarised): from 14 s (bands at 88 k-points) to 37 s (bands at 553 k-points) on 16 vCPUs (AMD EPYC), summing to 2.0 min.", "BoltzTraP2, band interpolation and Boltzmann transport, 3 runs (8 atoms, 4 bands): from 3 s (88 irreducible k-points) to 4 s (553 irreducible k-points) on 4 vCPUs (AMD EPYC), summing to 10 s.", "Together these used 32 vCPU-minutes."]}}